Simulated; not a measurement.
{"formula": "Y4Co4Ga", "space_group": "C2/m", "property": "surface energy and work function", "of": {"face": "(0 1 0)", "termination": "Y4Co4Ga, with Y4Co4Ga at 2.12 Å beneath it as cut"}, "method": {"name": "r²SCAN on a slab", "program": "dft", "known_error": "In our r²SCAN tests on four faces of Fe and Ni, work functions were 0.25 to 1.0 eV too low, and Fe's mean surface energy matched measurement; other magnets' are untested."}, "notes": ["The slab was started in the crystal's magnetic order, and no other was tried at the face.", "The surface stress is rough: in our test on one face of a metal, it went from 0.8 to 1.9 N/m with the mesh and the thickness.", "The moments are sizes, for each element's outermost atoms, however deep those lie. Each is within a sphere whose radius is about 0.4 of its atom's shortest bond, so a change in that bond at the face changes the value by that alone.", "The cut breaks 24.0 Y–Co (2.87 to 3.08 Å), 9.6 Y–Y (3.44 to 3.61 Å), 4.8 Co–Ga (2.46 Å) and 4.8 Y–Ga (3.40 Å) bonds per nm², for the two new faces together.", "The slab is bare and stoichiometric. A learned potential (PET-OMat) chose its cut and starting positions, from which r²SCAN relaxed it. A reconstruction may have been missed, and no other thickness was tried.", "The remaining notes are on the crystal's structure and ground state.", "r²SCAN puts the magnetic metals Cr, Fe and Co too low in energy beside many of their compounds, so one that has been made can seem unstable, most of all where that element is among its competing phases.", "r²SCAN can give a metal moments that are too large, or that the real one lacks, and can choose the wrong order."], "caution": "The crystal's structure or ground state is in some doubt; see the notes after the results.", "values": {"surface_energy_J_per_m2": 1.43, "work_function_eV": 3.54, "tensile_surface_stress_averaged_over_directions_N_per_m": 1.1, "outer_atoms_move_out_from_slab_middle_A": {"Y": 0.02, "Co": {"least": -0.31, "greatest": -0.19}, "Ga": 0.06}, "moment_within_spheres_of_topmost_atoms_μB": {"Co": 1.5}, "their_moment_within_spheres_in_the_crystal_μB": {"Co": 1.36}}, "structure": {"cell": {"a": 10.228, "b": 4.234, "c": 8.598, "beta": 108.3}, "sites": [["Y", "4i", 0.112, 0, 0.3807], ["Y", "4i", 0.2319, 0, 0.8366], ["Co", "4i", 0.4211, 0, 0.3746], ["Co", "4i", 0.4689, 0, 0.131], ["Ga", "2a", 0, 0, 0]], "relaxed_in": "r²SCAN", "starting_structure": "a calculated one from the Materials Project", "slab": {"atoms": 54, "thickness_A": 12.7, "surface_cell": {"a": 8.6, "b": 10.23, "gamma": 71.7}}}, "ground_state": {"method": "r²SCAN", "program": "dft", "energy_above_hull_meV_per_atom": 56, "magnetic_order": "ferromagnetic", "kind_of_order_is_decided_in_this_method": false}, "notes_on_the_results": {"notes": ["The remaining notes are on the crystal's structure and ground state.", "The magnetic order is undecided, since the lowest states are too close to rank with confidence."]}, "run_times": {"this_property": ["The learned potential PET-OMat, first guess at the structure, which DFT may not use (9 atoms): 8 s on 4 vCPUs (AMD EPYC).", "The learned potential PET-OMat, screening and relaxations of candidate slabs, 3 runs (at most 96 atoms): from 30 s (1 face) to 4.0 min (15 faces) on 16 vCPUs, summing to 5.2 min.", "r²SCAN relaxation in a fixed cell, 4 runs (spin-polarised, cell with vacuum): from 68 s (18 atoms, 81 k-points, 5 steps) to 4.8 min (54 atoms, 20 k-points, 6 steps) on 16 vCPUs (AMD EPYC), summing to 11 min.", "r²SCAN single point, 8 runs (spin-polarised): from 79 s (18 atoms, 169 k-points, cell with vacuum) to 5.5 min (54 atoms, 42 k-points, cell with vacuum) on 16 vCPUs (AMD EPYC), summing to 24 min.", "Together these used 11 vCPU-hours.", "These runs were for 4 cuts of its faces together."]}}